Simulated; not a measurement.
{"formula": "ScCuAg", "space_group": "I4mm", "property": "relaxed structure and formation energy", "method": {"name": "r²SCAN", "program": "dft", "known_error": "On alloys and other crystals with few anions or none in our tests, it missed measured formation enthalpies by 0.05 eV per atom and volumes by 1.5% on average. Its competing phases and elements may have used any of our builds. Put on one zero, their energies agreed within 0.13 meV per atom in nine of ten, but about one magnetic run in fifty ended in another state."}, "notes": ["A learned potential took the relaxation's first steps, and DFT finished it. No distortion of lower symmetry was looked for, except any that an order of spins or orbitals brings, so the crystal may be unstable against one.", "The hull is built from a list of measured and predicted phases of these elements, in the same method. Most of those were relaxed by a learned potential and then loosely by DFT, which in a few left the potential's cell as it was.", "In our tests the cohesive energies of 22 transition metals missed by 0.4 eV per atom on average, and a compound carries its elements' errors in proportion.", "The states at the Fermi level are averaged over about 0.1 eV.", "The formation energy is relative to hcp Sc (ferromagnetic in r²SCAN, unlike the real metal; the moments lower that metal by about 40 meV per Sc atom), fcc Cu and fcc Ag.", "Our list of phases has no other structure of this formula, so none was compared."], "values": {"formation_energy_eV_per_atom": -0.238, "energy_above_hull_meV_per_atom": 30, "cohesive_energy_eV_per_atom": 3.84, "band_gap_eV": 0.0, "states_at_fermi_level_per_eV_per_atom": 0.37, "unenhanced_sommerfeld_coefficient_mJ_per_K2_per_mol_of_atoms": 0.87, "density_g_per_cm3": 7.16, "volume_Å3_per_atom": 16.72, "magnetic_order": "none", "dimensions_of_bonding": 3, "is_polar": true, "nearest_neighbours_Å": {"Cu–Ag": 2.78, "Sc–Cu": 2.78}, "neighbours": {"Sc": "5 Cu (4 at 2.78 and 1 at 2.95 Å), 5 Ag (1 at 2.79 and 4 at 2.86 Å) and 4 Sc at 3.40 Å", "Cu": "5 Sc (4 at 2.78 and 1 at 2.95 Å) and 5 Ag (4 at 2.78 and 1 at 2.94 Å)", "Ag": "5 Cu (4 at 2.78 and 1 at 2.94 Å) and 5 Sc (1 at 2.79 and 4 at 2.86 Å)"}, "shortest_distances_of_other_pairs_Å": {"Cu–Cu": 3.4, "Ag–Ag": 3.4}, "lowest_mixture_of_other_formulas": [{"formula": "ScAg2", "space_group": "I4/mmm", "share_of_atoms": 0.5, "formation_energy_eV_per_atom": -0.292, "structure_is_from": "the Materials Project"}, {"formula": "ScCu2", "space_group": "I4/mmm", "share_of_atoms": 0.5, "formation_energy_eV_per_atom": -0.245, "structure_is_from": "the Materials Project"}], "energy_above_that_mixture_meV_per_atom": 30}, "structure": {"cell": {"a": 3.399, "c": 8.684}, "sites": [["Sc", "2a", 0, 0, 0], ["Cu", "2a", 0, 0, 0.3394], ["Ag", "2a", 0, 0, 0.6782]], "relaxed_in": "r²SCAN", "before_relaxation": {"source": "a calculated one from the Open Quantum Materials Database", "space_group": "I4mm", "cell": {"a": 3.417, "c": 8.742}, "sites": [["Sc", "2a", 0, 0, 0], ["Cu", "2a", 0, 0, 0.3403], ["Ag", "2a", 0, 0, 0.6774]]}}, "notes_on_the_results": {"notes": ["No lower state came from starting with parallel spins."]}, "run_times": {"relaxation_and_ground_state": ["The learned potential PET-MAD, first guess at the structure, which DFT may not use (3 atoms): 13 s on 4 vCPUs (AMD EPYC).", "r²SCAN single point, 4 runs (3 atoms): from 8 s (200 k-points, spin-polarised) to 17 s (800 k-points, spin-polarised, light settings) on 4 vCPUs (Intel Xeon), summing to 49 s.", "r²SCAN relaxation (3 atoms, 864 k-points, 6 steps): 19 s on 4 vCPUs (Intel Xeon).", "r²SCAN relaxation (3 atoms, 4,608 k-points, 5 steps): 8 s on 16 vCPUs (AMD EPYC).", "r²SCAN single point with band energies (3 atoms, 864 k-points, bands at 348 k-points): 25 s on 4 vCPUs (Intel Xeon).", "Together these used 9.2 vCPU-minutes."]}}